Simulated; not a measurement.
{"series": "Responses to fields and strains: AlN with 2 X on cation sites and 2 C on anion sites, in a cell of 48 formula units, stress-free", "what_changes": "the element X", "about": "These values are gathered from the members' own records, and the series may have further members that aren't given here. A pair of members is compared in the methods that have both. The methods disagree on it if two put it in opposite orders, each by more than any stated margin, and it's otherwise too close to tell if one is within that margin. Signs are counted likewise. A percentage is null where the mean size is within the margin. Agreement between methods doesn't show that they're right.", "quantities": [{"quantity": "the wurtzite phase's static permittivity along c", "methods_and_checks": ["DFT, for one domain at 0 K, from structures that the learned potential PET-MAD proposed. Each functional has its own relaxations. Against measurements, the static permittivity of stress-free cells in r²SCAN+rVV10 had errors of −35 to +15% (9 values) in AlN and its alloys."], "members": [{"member": "Si", "r²SCAN+rVV10": 9.39, "r²SCAN": 9.41, "PBEsol": 10.06, "LDA": 9.79, "HSE06": 9.39}, {"member": "Ti", "r²SCAN+rVV10": 10.04, "r²SCAN": 10.06, "PBEsol": 10.77, "LDA": 10.49, "HSE06": 10.04}, {"member": "Hf", "r²SCAN+rVV10": 11.14, "r²SCAN": 11.2, "PBEsol": 12.03, "LDA": 11.72, "HSE06": 11.11}], "agreement": {"margin": 0.05, "all methods": {"on_each_member's_sign": {"agree": 3, "disagree": 0}, "on_each_pair's_order": {"agree": 3, "disagree": 0}}, "r²SCAN against r²SCAN+rVV10": {"on_each_member's_sign": {"agree": 3, "disagree": 0}, "on_each_pair's_order": {"agree": 3, "disagree": 0}, "mean_difference": 0.0333, "mean_absolute_difference_as_percent_of_the_mean_size": 0.3, "mean_absolute_difference_in_changes_between_members_as_percent_of_their_mean_size": 2.3}, "PBEsol against r²SCAN+rVV10": {"on_each_member's_sign": {"agree": 3, "disagree": 0}, "on_each_pair's_order": {"agree": 3, "disagree": 0}, "mean_difference": 0.763, "mean_absolute_difference_as_percent_of_the_mean_size": 7.5, "mean_absolute_difference_in_changes_between_members_as_percent_of_their_mean_size": 12.6}, "LDA against r²SCAN+rVV10": {"on_each_member's_sign": {"agree": 3, "disagree": 0}, "on_each_pair's_order": {"agree": 3, "disagree": 0}, "mean_difference": 0.477, "mean_absolute_difference_as_percent_of_the_mean_size": 4.7, "mean_absolute_difference_in_changes_between_members_as_percent_of_their_mean_size": 10.3}, "HSE06 against r²SCAN+rVV10": {"on_each_member's_sign": {"agree": 3, "disagree": 0}, "on_each_pair's_order": {"agree": 3, "disagree": 0}, "mean_difference": -0.01, "mean_absolute_difference_as_percent_of_the_mean_size": 0.1, "mean_absolute_difference_in_changes_between_members_as_percent_of_their_mean_size": 1.7}}}, {"quantity": "the wurtzite phase's e33, in C/m²", "methods_and_checks": ["DFT, for one domain at 0 K, from structures that the learned potential PET-MAD proposed. Each functional has its own relaxations. Against measurements, the constants e of stress-free cells in r²SCAN+rVV10 had errors of −13 to +24% (14 values) in AlN and its alloys."], "members": [{"member": "Si", "r²SCAN+rVV10": 1.52, "r²SCAN": 1.47, "PBEsol": 1.6, "LDA": 1.66, "HSE06": 1.54}, {"member": "Ti", "r²SCAN+rVV10": 1.56, "r²SCAN": 1.51, "PBEsol": 1.65, "LDA": 1.71, "HSE06": 1.58}, {"member": "Hf", "r²SCAN+rVV10": 1.96, "r²SCAN": 1.92, "PBEsol": 2.06, "LDA": 2.12, "HSE06": 1.95}], "agreement": {"margin": 0.015, "all methods": {"on_each_member's_sign": {"agree": 3, "disagree": 0}, "on_each_pair's_order": {"agree": 3, "disagree": 0}}, "r²SCAN against r²SCAN+rVV10": {"on_each_member's_sign": {"agree": 3, "disagree": 0}, "on_each_pair's_order": {"agree": 3, "disagree": 0}, "mean_difference": -0.0467, "mean_absolute_difference_as_percent_of_the_mean_size": 2.8, "mean_absolute_difference_in_changes_between_members_as_percent_of_their_mean_size": 2.3}, "PBEsol against r²SCAN+rVV10": {"on_each_member's_sign": {"agree": 3, "disagree": 0}, "on_each_pair's_order": {"agree": 3, "disagree": 0}, "mean_difference": 0.09, "mean_absolute_difference_as_percent_of_the_mean_size": 5.4, "mean_absolute_difference_in_changes_between_members_as_percent_of_their_mean_size": 4.5}, "LDA against r²SCAN+rVV10": {"on_each_member's_sign": {"agree": 3, "disagree": 0}, "on_each_pair's_order": {"agree": 3, "disagree": 0}, "mean_difference": 0.15, "mean_absolute_difference_as_percent_of_the_mean_size": 8.9, "mean_absolute_difference_in_changes_between_members_as_percent_of_their_mean_size": 4.5}, "HSE06 against r²SCAN+rVV10": {"on_each_member's_sign": {"agree": 3, "disagree": 0}, "on_each_pair's_order": {"agree": 3, "disagree": 0}, "mean_difference": 0.01, "mean_absolute_difference_as_percent_of_the_mean_size": 1.0, "mean_absolute_difference_in_changes_between_members_as_percent_of_their_mean_size": 6.8}}}, {"quantity": "the wurtzite phase's d33 with its plane clamped, in pm/V", "methods_and_checks": ["DFT, for one domain at 0 K, from structures that the learned potential PET-MAD proposed. Each functional has its own relaxations. Against measurements, the constants d of stress-free cells in r²SCAN+rVV10 had errors of −22 to +28% (9 values) in AlN and its alloys."], "members": [{"member": "Si", "r²SCAN+rVV10": 3.94, "r²SCAN": 3.83, "PBEsol": 4.52, "LDA": 4.47, "HSE06": 4.05}, {"member": "Ti", "r²SCAN+rVV10": 4.31, "r²SCAN": 4.17, "PBEsol": 4.96, "LDA": 4.91, "HSE06": 4.38}, {"member": "Hf", "r²SCAN+rVV10": 5.53, "r²SCAN": 5.45, "PBEsol": 6.35, "LDA": 6.22, "HSE06": 5.56}], "agreement": {"margin": 0.05, "all methods": {"on_each_member's_sign": {"agree": 3, "disagree": 0}, "on_each_pair's_order": {"agree": 3, "disagree": 0}}, "r²SCAN against r²SCAN+rVV10": {"on_each_member's_sign": {"agree": 3, "disagree": 0}, "on_each_pair's_order": {"agree": 3, "disagree": 0}, "mean_difference": -0.11, "mean_absolute_difference_as_percent_of_the_mean_size": 2.4, "mean_absolute_difference_in_changes_between_members_as_percent_of_their_mean_size": 3.8}, "PBEsol against r²SCAN+rVV10": {"on_each_member's_sign": {"agree": 3, "disagree": 0}, "on_each_pair's_order": {"agree": 3, "disagree": 0}, "mean_difference": 0.683, "mean_absolute_difference_as_percent_of_the_mean_size": 14.9, "mean_absolute_difference_in_changes_between_members_as_percent_of_their_mean_size": 15.1}, "LDA against r²SCAN+rVV10": {"on_each_member's_sign": {"agree": 3, "disagree": 0}, "on_each_pair's_order": {"agree": 3, "disagree": 0}, "mean_difference": 0.607, "mean_absolute_difference_as_percent_of_the_mean_size": 13.2, "mean_absolute_difference_in_changes_between_members_as_percent_of_their_mean_size": 10.1}, "HSE06 against r²SCAN+rVV10": {"on_each_member's_sign": {"agree": 3, "disagree": 0}, "on_each_pair's_order": {"agree": 3, "disagree": 0}, "mean_difference": 0.07, "mean_absolute_difference_as_percent_of_the_mean_size": 1.5, "mean_absolute_difference_in_changes_between_members_as_percent_of_their_mean_size": 5.0}}}, {"quantity": "the wurtzite phase's thickness coupling kt², in %", "methods_and_checks": ["DFT, for one domain at 0 K, from structures that the learned potential PET-MAD proposed. Each functional has its own relaxations. Against measurements, the coupling of stress-free cells in r²SCAN+rVV10 had errors of −4 to +94% (7 values) in AlN and its alloys."], "members": [{"member": "Si", "r²SCAN+rVV10": 6.7, "r²SCAN": 6.3, "PBEsol": 7.5, "LDA": 7.9, "HSE06": 7.0}, {"member": "Ti", "r²SCAN+rVV10": 7.0, "r²SCAN": 6.6, "PBEsol": 7.9, "LDA": 8.3, "HSE06": 7.2}, {"member": "Hf", "r²SCAN+rVV10": 9.9, "r²SCAN": 9.6, "PBEsol": 11.0, "LDA": 11.3, "HSE06": 9.9}], "agreement": {"margin": 0.15, "all methods": {"on_each_member's_sign": {"agree": 3, "disagree": 0}, "on_each_pair's_order": {"agree": 3, "disagree": 0}}, "r²SCAN against r²SCAN+rVV10": {"on_each_member's_sign": {"agree": 3, "disagree": 0}, "on_each_pair's_order": {"agree": 3, "disagree": 0}, "mean_difference": -0.367, "mean_absolute_difference_as_percent_of_the_mean_size": 4.7, "mean_absolute_difference_in_changes_between_members_as_percent_of_their_mean_size": 3.1}, "PBEsol against r²SCAN+rVV10": {"on_each_member's_sign": {"agree": 3, "disagree": 0}, "on_each_pair's_order": {"agree": 3, "disagree": 0}, "mean_difference": 0.933, "mean_absolute_difference_as_percent_of_the_mean_size": 11.9, "mean_absolute_difference_in_changes_between_members_as_percent_of_their_mean_size": 9.4}, "LDA against r²SCAN+rVV10": {"on_each_member's_sign": {"agree": 3, "disagree": 0}, "on_each_pair's_order": {"agree": 3, "disagree": 0}, "mean_difference": 1.3, "mean_absolute_difference_as_percent_of_the_mean_size": 16.5, "mean_absolute_difference_in_changes_between_members_as_percent_of_their_mean_size": 6.3}, "HSE06 against r²SCAN+rVV10": {"on_each_member's_sign": {"agree": 3, "disagree": 0}, "on_each_pair's_order": {"agree": 3, "disagree": 0}, "mean_difference": 0.167, "mean_absolute_difference_as_percent_of_the_mean_size": 2.1, "mean_absolute_difference_in_changes_between_members_as_percent_of_their_mean_size": 9.4}}}, {"quantity": "the wurtzite phase's C33, in GPa", "methods_and_checks": ["DFT, for one domain at 0 K, from structures that the learned potential PET-MAD proposed. Each functional has its own relaxations. Against measurements, the stiffness of stress-free cells in r²SCAN+rVV10 had errors of −16 to +14% (19 values) in AlN and its alloys."], "members": [{"member": "Si", "r²SCAN+rVV10": 384.0, "r²SCAN": 384.0, "PBEsol": 354.0, "LDA": 371.0, "HSE06": 381.0}, {"member": "Ti", "r²SCAN+rVV10": 363.0, "r²SCAN": 362.0, "PBEsol": 333.0, "LDA": 348.0, "HSE06": 360.0}, {"member": "Hf", "r²SCAN+rVV10": 354.0, "r²SCAN": 353.0, "PBEsol": 324.0, "LDA": 340.0, "HSE06": 351.0}], "agreement": {"margin": 1.5, "all methods": {"on_each_member's_sign": {"agree": 3, "disagree": 0}, "on_each_pair's_order": {"agree": 3, "disagree": 0}}, "r²SCAN against r²SCAN+rVV10": {"on_each_member's_sign": {"agree": 3, "disagree": 0}, "on_each_pair's_order": {"agree": 3, "disagree": 0}, "mean_difference": -0.667, "mean_absolute_difference_as_percent_of_the_mean_size": 0.2, "mean_absolute_difference_in_changes_between_members_as_percent_of_their_mean_size": 3.3}, "PBEsol against r²SCAN+rVV10": {"on_each_member's_sign": {"agree": 3, "disagree": 0}, "on_each_pair's_order": {"agree": 3, "disagree": 0}, "mean_difference": -30.0, "mean_absolute_difference_as_percent_of_the_mean_size": 8.2, "mean_absolute_difference_in_changes_between_members_as_percent_of_their_mean_size": 0.0}, "LDA against r²SCAN+rVV10": {"on_each_member's_sign": {"agree": 3, "disagree": 0}, "on_each_pair's_order": {"agree": 3, "disagree": 0}, "mean_difference": -14.0, "mean_absolute_difference_as_percent_of_the_mean_size": 3.8, "mean_absolute_difference_in_changes_between_members_as_percent_of_their_mean_size": 6.7}, "HSE06 against r²SCAN+rVV10": {"on_each_member's_sign": {"agree": 3, "disagree": 0}, "on_each_pair's_order": {"agree": 3, "disagree": 0}, "mean_difference": -3.0, "mean_absolute_difference_as_percent_of_the_mean_size": 0.8, "mean_absolute_difference_in_changes_between_members_as_percent_of_their_mean_size": 0.0}}}]}